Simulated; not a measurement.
{"formula": "Pb7Bi4Se13", "space_group": "C2/m", "property": "relaxed structure and ground state", "method": {"name": "AM05", "program": "VASP 6.6.1", "in_general": "The crystal is relaxed with density functional theory in VASP, a plane-wave PAW code, using AM05, a GGA functional, with spin. DFT starts from a learned potential's guess (PET-MAD or PET-OMat) where that lies near the starting structure, and from the starting structure too where the guess goes far. A few collinear magnetic orders are tried wherever a moment survives, and the relaxation keeps the starting symmetry unless such an order lowers it. All this is at 0 K, for perfectly ordered crystals, without zero-point energy, spin–orbit coupling, a Hubbard U or long-range dispersion forces. VASP gives the energies, forces and stresses, and our own optimiser moves the atoms and the cell, with the stress corrected for the finite cutoff.", "caveats": ["Spin–orbit coupling, which is left out, may narrow or close this gap. In our tests on 266 insulators with bismuth, pooled over methods from PBE and r²SCAN to hybrids and G₀W₀, it took 0.45 eV off the gap in the median, and up to 1.7.", "The real crystal has Pb and Bi partly mixed. This is an ordered model of it."]}, "values": {"volume_Å3_per_atom": 29.03, "density_g_per_cm3": 7.9, "formation_energy_eV_per_atom": -0.455, "band_gap_eV": 0.53, "least_direct_gap_eV": 0.53, "magnetic_order": "none"}, "structure": {"cell": {"a": 14.078, "b": 4.217, "c": 23.634, "beta": 96.68}, "sites": [["Pb", "2a", 0, 0, 0], ["Pb", "4i", 0.1463, 0, 0.5417], ["Pb", "4i", 0.2612, 0, 0.2861], ["Pb", "4i", 0.4788, 0, 0.1629], ["Bi", "4i", 0.2576, 0, 0.9141], ["Bi", "4i", 0.4401, 0, 0.6231], ["Se", "2d", 0, 0.5, 0.5], ["Se", "4i", 0.0772, 0, 0.6519], ["Se", "4i", 0.1196, 0, 0.1169], ["Se", "4i", 0.152, 0, 0.8069], ["Se", "4i", 0.2079, 0, 0.4091], ["Se", "4i", 0.3668, 0, 0.0402], ["Se", "4i", 0.3821, 0, 0.7314]], "relaxed_in": "AM05", "starting_structure": "a calculated one from the Materials Project", "before_relaxation": {"space_group": "C2/m", "cell": {"a": 14.303, "b": 4.3, "c": 23.938, "beta": 97.31}, "sites": [["Pb", "2a", 0, 0, 0], ["Pb", "4i", 0.1465, 0, 0.542], ["Pb", "4i", 0.2673, 0, 0.2819], ["Pb", "4i", 0.4892, 0, 0.1632], ["Bi", "4i", 0.2515, 0, 0.9133], ["Bi", "4i", 0.4385, 0, 0.6227], ["Se", "2d", 0, 0.5, 0.5], ["Se", "4i", 0.0767, 0, 0.6525], ["Se", "4i", 0.1264, 0, 0.1182], ["Se", "4i", 0.1423, 0, 0.8068], ["Se", "4i", 0.2078, 0, 0.4104], ["Se", "4i", 0.3684, 0, 0.0399], ["Se", "4i", 0.3769, 0, 0.7303]]}}, "notes_on_the_results": {"notes": ["Relaxed Pb₇Bi₄Se₁₃: space group C2/m, 24 atoms in the primitive cell, 29.03 Å³ per atom, 7.90 g/cm³", "Neighbours: Pb1, Pb2 and Pb4 have 6 Se at 2.88 to 3.35 Å [PbSe₆ octahedron, uneven bonds, angles 83 to 100°]. Pb3 has 7 Se at 2.91 to 3.38 Å. Bi1 and Bi2 have 6 Se at 2.78 to 3.19 Å [BiSe₆ octahedron, uneven bonds, angles 84 to 94°]. Se1 has 4 Pb at 3.03 Å and 2 Bi at 3.12 Å. Se2 has 3 Pb (1 at 2.88 and 2 at 3.32 Å) and 2 Bi at 2.89 Å. Se3 has 2 Bi at 2.87 Å and 3 Pb (1 at 3.06 and 2 at 3.17 Å). Se4 has 1 Bi at 2.78 Å and 4 Pb (2 at 2.94 and 2 at 3.38 Å). Se5 has 2 Bi at 3.00 Å and 4 Pb (2 at 3.07, 1 at 3.09 and 1 at 3.35 Å). Se6 has 3 Bi (2 at 3.02 and 1 at 3.19 Å) and 3 Pb (2 at 3.05 and 1 at 3.14 Å). Se7 has 1 Bi at 2.78 Å and 3 Pb (2 at 2.91 and 1 at 2.99 Å).", "DFT ends in this structure both from the starting structure and from a learned potential's guess.", "Formation energy: −0.455 eV per atom, from fcc Pb (space group Fm-3m), rhombohedral Bi (space group R-3m) and trigonal Se (space group P3_121).", "Magnetism: no moments survive from a start with parallel spins.", "Band gap (AM05): 0.53 eV, direct, at the zone-boundary point k = (1, 0, −0.5). Spin–orbit coupling, which is left out, may narrow or close this gap. In our tests on 266 insulators with bismuth, pooled over methods from PBE and r²SCAN to hybrids and G₀W₀, it took 0.45 eV off the gap in the median, and up to 1.7. Here k is in the reciprocal axes of the conventional cell."]}, "run_times": {"this_calculation": ["The learned potential PET-MAD, first guess at the structure, which DFT may not use (24 atoms): 15 s on 4 vCPUs (AMD EPYC).", "VASP, AM05 single point, 3 runs (24 atoms): from 2.6 min (40 k-points) to 36 min (12 k-points, spin-polarised, light settings) on 32 vCPUs (AMD EPYC), summing to 73 min.", "The learned potential PET-OMat, finite-difference Hessian to precondition DFT's relaxation, 2 runs (24 atoms): 15 s each on 4 vCPUs (AMD EPYC).", "VASP, AM05 relaxation, 2 runs (24 atoms): 6.6 min (20 k-points, 4 steps) and 12 min (12 k-points, 6 steps) on 32 vCPUs (AMD EPYC).", "VASP, AM05 single point with band energies (24 atoms, 40 k-points, bands at 169 k-points): 29 min on 32 vCPUs (AMD EPYC).", "Together these used 64 vCPU-hours."]}}